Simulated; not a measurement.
{"film": "amorphous HfAl₂O₅", "guest": "Be", "method": "Plane-wave PAW DFT in our DFT code, at Γ, in fixed periodic cells with one added atom of the guest. Many starts were proposed by a learned potential, and r²SCAN found every structure here, with a cutoff of 330 eV, coarse grids and a held total spin. Energies are single points at those structures, with a free spin and the program's search for lower electronic states, in r²SCAN, r²SCAN+rVV10 and PBEsol at 570 eV, and in HSE06 and DD-PBE0 at 510 eV. (The cutoffs are smooth, and the program's warnings quote their upper ends, 10% higher.) Another method may prefer another site, spin or path than r²SCAN's. DD-PBE0 is PBE0 with 1/ε∞ of exact exchange, here 0.3. A full shell with a wide gap was tested for a magnetic state only in r²SCAN. There is no spin–orbit coupling, and no thermal or zero-point term. A cell's highest filled and lowest empty Kohn–Sham levels are given where they lie at the guest, shifted for its images, which can put them outside the gap.", "cells": "The film is modelled by 6 periodic cells, with no surface, which were chosen from 8 for a low energy and a wide gap. First the learned potential PET-MAD-S 1.6 quenched them from the melt at a median rate of about 70 K/ps, with springs to keep hot anions from pairing. r²SCAN, in an earlier build of our DFT code, then aged each by keeping whichever of over 100 local disturbances lowered it, and r²SCAN+rVV10 relaxed it to zero stress. This record uses 2 of them.", "check_against_measurements": "We found no measured energy of solution or charge level to check these against. Ten ions' bonds in silica, two silicate glasses and As₂Se₃ were a mean of 3.7% from those in X-ray absorption, and mostly too long, which missed our mark of 3%. The measured ions have compensating charges nearby, which these lack, and six are in a glass of another composition.", "known_errors": "Cells scatter by a median 0.14 eV, and in 10 trials another seed's first search moved the stablest energy by a mean of 0.15 eV (each about 6% of a typical one), and at worst by 0.65 eV. In cells four times as large, 9 energies at charge +1 moved by a mean of 0.02 eV (about 1%), 16 at +2 by 0.10 eV (2%), and 10 at higher charges by 0.25 eV (5%), and at worst by 0.53 eV. About a tenth of charged sites have a potential that is centred away from the guest, and can be further off. VASP's r²SCAN, at the same structures, differed from 21 energies of solution by a mean of 0.04 eV (1.5%). A search twice as hard found a site over 0.1 eV lower for 16 of 81 charges, and ended that much higher for 3. Real films have rarer and deeper sites, and other defects, than a few small cells do, and their density may differ.", "film_alone": {"atoms_in_a_cell": {"Al": 28, "Hf": 14, "O": 70}, "density_g_per_cm3": 5.83, "r²SCAN_permittivity_at_Γ_as_a_median_of_three_cells": {"static": 13.56, "optical": 3.38}, "gap_at_Γ_eV": {"r²SCAN": 4.77, "r²SCAN+rVV10": 4.72, "PBEsol": 4.12, "HSE06": 5.89, "DD-PBE0": 7.15}}, "definitions": "An energy of solution is that of moving one atom from its own crystal (hcp Be, relaxed in each semilocal method on a dense mesh), or from the vacuum, to the lowest site found in a cell. Any electrons go to or from the middle of that method's gap. A real contact sets another Fermi level, and each eV higher adds the charge × 1 eV, so a negative energy needn't mean that the metal dissolves. A charge is the whole cell's, and needn't be the guest's oxidation state. Its images are corrected by Kumagai and Oba's scheme. Charges from 0 to +2 were tried. A learned potential relaxed over 100 starts in a cell, in its voids and its bonds, and at each charge r²SCAN relaxed the lowest few and some others. In cell 1 r²SCAN also started from low sites found there for Ga and Ti. In cell 2 r²SCAN also started from low sites found there for Ti, Cu and Ni. The guest replaces no atom, so a slow reaction with the film could end lower. A charge has values only if r²SCAN leaves no loose electron, hole or spin in the film in at least half of the cells, though the film's own bonds may take up or give a pair of electrons. A level under 0 or over the gap lies in a band. Two of the film's atoms count as bonded up to 0.33 Å over their covalent radii's sum, unless both are Si, Ge, B or P and they share two or more N, O or C neighbours. A bond is listed as broken or made only if their distance also changes by over 0.5 Å, and a metal's contacts with metals, Si or Ge aren't listed.", "stablest_charge_at_mid-gap": {"r²SCAN": "+2", "r²SCAN+rVV10": "+2", "PBEsol": "+2", "HSE06": "+2", "DD-PBE0": "+2"}, "its_mean_energy_of_solution_eV": {"from_its_crystal": {"r²SCAN": -3.02, "r²SCAN+rVV10": -3.15, "PBEsol": -2.88}, "from_the_free_atom": {"r²SCAN": -6.82, "r²SCAN+rVV10": -7.03, "PBEsol": -6.87, "HSE06": -7.11, "DD-PBE0": -7.3}}, "methods_agree_on": {"the_sign_from_its_crystal": true, "the_sign_from_the_free_atom": true}, "by_charge": {"+2": {"mean_from_its_crystal_eV": {"r²SCAN": -3.02, "r²SCAN+rVV10": -3.15, "PBEsol": -2.88}, "mean_from_the_free_atom_eV": {"r²SCAN": -6.82, "r²SCAN+rVV10": -7.03, "PBEsol": -6.87, "HSE06": -7.11, "DD-PBE0": -7.3}, "r²SCAN_lowest_sites": {"cell 1": {"from_its_crystal_eV": -3.57, "charge_correction_in_that_eV": 0.45, "film's_bonds_changed": {"broken": {"Al–O": 10, "Hf–O": 4}, "made": {"Al–O": 5, "Hf–O": 5}}, "neighbours_Å": "O 1.58, O 1.63, O 1.65, O 1.82", "guest's_Bader_charge_e": 1.76, "cell's_moment_μB": 0, "atoms_within_3.6_Å_of_the_guest_xyz": "O 0.61 1.02 1.03; O -1.10 0.60 -1.05; O 0.99 -1.06 -0.80; O -1.11 -1.19 0.82; Hf -2.85 -0.12 -0.06; Al 1.27 -0.61 -2.56; O 2.16 -1.14 1.64; Hf -0.32 -2.89 -0.40; Al -0.48 1.83 2.28; Al 2.52 -1.66 0.02; O -2.33 1.66 0.94; Al 2.55 0.67 1.69; Al -0.93 -1.50 2.61; O 0.41 2.92 -1.18; O 2.04 1.07 -2.25; Hf -1.58 2.78 -0.85; O -0.45 -1.75 -2.77; O 3.31 0.31 -0.13; Al 1.32 3.04 0.34; O -0.85 0.17 3.33"}, "cell 2": {"from_its_crystal_eV": -2.47, "charge_correction_in_that_eV": 0.48, "film's_bonds_changed": {"broken": {"Al–O": 1, "Hf–O": 7}, "made": {"Al–O": 1, "Hf–O": 5}}, "neighbours_Å": "O 1.60, O 1.61, O 1.61, O 1.78", "guest's_Bader_charge_e": 1.76, "cell's_moment_μB": 0, "atoms_within_3.6_Å_of_the_guest_xyz": "O 0.81 -0.05 -1.38; O -0.03 -1.00 1.25; O -1.49 0.52 -0.34; O 0.49 1.59 0.64; Al -1.07 2.17 0.02; Hf 0.63 0.53 2.61; Al 2.42 0.75 -1.27; Hf -0.45 -0.86 -2.81; O 2.99 0.68 0.44; O -1.54 0.69 2.65; Al 0.91 -2.41 2.12; O -2.31 -1.42 -2.00; Hf -3.35 -0.05 -0.69; O 2.15 -0.98 2.49; O 0.04 -2.91 -1.90; Al 2.33 2.49 0.76"}}}}, "charges_with_no_value": {"0": "In r²SCAN an electron lies in the film, away from the guest, in most or all of the cells.", "+1": "In r²SCAN an electron lies in the film, away from the guest, in most or all of the cells."}, "doubts": ["Some of these results are doubtful; see the notes after them."], "notes_on_the_results": {"doubts": ["At charge +2 in cell 1, the film ends 0.75 eV lower in r²SCAN once the guest is taken out again, and that gain isn't counted."]}, "run_times": ["the guest's starting places, by geometry alone, 2 runs: 7 to 8 s each on 4 vCPUs (AMD EPYC 9755).", "relaxations with a learned potential, and not DFT, 12 runs (113 atoms): 6 to 17 s each on one shared H100.", "relaxations at each charge, in r²SCAN at the searches' cutoff, in our DFT code, 2 runs (113 atoms): 35 to 42 s each on one H100.", "relaxations at each charge, in r²SCAN at the searches' cutoff, in our DFT code, 4 runs (113 atoms): 1 to 398 s each on 4 vCPUs (AMD EPYC 9755).", "single points in r²SCAN, then r²SCAN+rVV10, then PBEsol, with the search for lower states, in our DFT code, 4 runs (112 to 113 atoms): 82 to 157 s each on 8 vCPUs (AMD EPYC, AMD EPYC 9755).", "single points in HSE06, then DD-PBE0, with the search for lower states, in our DFT code, 2 runs (112 atoms): 20 to 22 s each on one H200.", "relaxations of the film with the guest taken out, in r²SCAN at the searches' cutoff, in our DFT code, 2 runs (112 atoms): 123 to 176 s each on 4 vCPUs (AMD EPYC 9755).", "single points in r²SCAN, with the search for lower states, in our DFT code, 2 runs (112 atoms): 74 to 89 s each on 8 vCPUs (AMD EPYC 9755).", "single points in HSE06, then DD-PBE0, with the search for lower states, in our DFT code, 2 runs (113 atoms): 23 to 24 s each on one H100.", "the free atom in r²SCAN, in our DFT code (1 atoms): 161 s on 8 vCPUs (AMD EPYC).", "the free atom in r²SCAN+rVV10, in our DFT code (1 atoms): 165 s on 8 vCPUs (AMD EPYC).", "the free atom in PBEsol, in our DFT code (1 atoms): 28 s on 8 vCPUs (AMD EPYC).", "the free atom in HSE06, in our DFT code (1 atoms): 61 s on 8 vCPUs (AMD EPYC).", "the free atom in DD-PBE0, in our DFT code (1 atoms): 56 s on 8 vCPUs (AMD EPYC).", "the guest's own crystal, relaxed in r²SCAN, in our DFT code (2 atoms): 19 s on 8 vCPUs (AMD EPYC).", "the guest's own crystal, relaxed in r²SCAN+rVV10, in our DFT code (2 atoms): 23 s on 8 vCPUs (AMD EPYC).", "the guest's own crystal, relaxed in PBEsol, in our DFT code (2 atoms): 16 s on 8 vCPUs (AMD EPYC)."]}